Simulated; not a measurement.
{"formula": "Cu6MnWSe8", "space_group": "P-4m2", "property": "relaxed structure and formation energy", "method": {"name": "r²SCAN", "program": "dft", "known_error": "On magnetic metals in our tests, it missed measured formation enthalpies by 0.08 eV per atom and volumes by 2% on average. Its competing phases and elements may have used any of our builds. Put on one zero, their energies agreed within 0.13 meV per atom in nine of ten, but about one magnetic run in fifty ended in another state."}, "notes": ["A learned potential took the relaxation's first steps, and DFT finished it. No distortion of lower symmetry was looked for, except any that an order of spins or orbitals brings, so the crystal may be unstable against one.", "The values with spin–orbit coupling rest on a further run, with no atom moved and the spins started along c. All the others leave it out.", "The hull is built from a list of measured and predicted phases of these elements, in the same method. Most of those were relaxed by a learned potential and then loosely by DFT, which in a few left the potential's cell as it was.", "In our tests the cohesive energies of 22 transition metals missed by 0.4 eV per atom on average, and a compound carries its elements' errors in proportion.", "The states at the Fermi level are averaged over about 0.1 eV.", "A label such as Cu1 counts that element's sites, in the structure's order.", "Our list of phases has no other structure of this formula, so none was compared.", "Without a U, r²SCAN can turn an insulating sulfide or selenide with moments into a metal, as r²SCAN did GaV₄S₈ in our tests, though most such metals had no gap in HSE06 either.", "r²SCAN can give a metal moments that are too large, or that the real one lacks, and can choose the wrong order."], "caution": "Some of these results are doubtful; see the notes after them.", "structure": {"cell": {"a": 7.9, "c": 5.591}, "sites": [["Cu", "1a", 0, 0, 0], ["Cu", "1b", 0.5, 0.5, 0], ["Cu", "4i", 0.2507, 0.2507, 0.5], ["Mn", "1c", 0.5, 0.5, 0.5], ["W", "1d", 0, 0, 0.5], ["Se", "4j", 0.2479, 0, 0.2531], ["Se", "4k", 0.2493, 0.5, 0.2505]], "relaxed_in": "r²SCAN", "before_relaxation": {"source": "a calculated one, made by putting other elements into a structure from the Materials Project or the Crystallography Open Database and relaxing it with the learned potential PET-OMat", "space_group": "P-4m2", "cell": {"a": 7.991, "c": 5.645}, "sites": [["Cu", "1a", 0, 0, 0], ["Cu", "1b", 0.5, 0.5, 0], ["Cu", "4i", 0.2504, 0.2504, 0.5], ["Mn", "1c", 0.5, 0.5, 0.5], ["W", "1d", 0, 0, 0.5], ["Se", "4j", 0.2473, 0, 0.2535], ["Se", "4k", 0.2562, 0.5, 0.2557]]}}, "values": {"formation_energy_eV_per_atom": -0.371, "energy_above_hull_meV_per_atom": 10, "cohesive_energy_eV_per_atom": 3.8, "band_gap_eV": 0.0, "states_at_fermi_level_per_eV_per_atom": 0.23, "unenhanced_sommerfeld_coefficient_mJ_per_K2_per_mol_of_atoms": 0.54, "density_g_per_cm3": 5.96, "volume_Å3_per_atom": 21.81, "magnetic_order": "ferromagnetic", "kind_of_order_is_decided_in_this_method": true, "net_moment_μB_per_formula_unit": 3.0, "formation_energy_with_spin_orbit_eV_per_atom": -0.367, "band_gap_with_spin_orbit_eV": 0.0, "states_at_fermi_level_with_spin_orbit_per_eV_per_atom": 0.23, "dimensions_of_bonding": 3, "is_polar": false, "nearest_neighbours_Å": {"W–Se": 2.4, "Cu–Se": 2.41, "Mn–Se": 2.42}, "neighbours": {"Cu1": "4 Se at 2.42 Å and 2 W at 2.80 Å [CuSe₄ tetrahedron]", "Cu2": "4 Se at 2.43 Å and 2 Mn at 2.80 Å [CuSe₄ tetrahedron]", "Cu3": "4 Se at 2.41 Å, 1 Mn at 2.79 Å and 1 W at 2.80 Å [CuSe₄ tetrahedron]", "Mn": "4 Se at 2.42 Å and 6 Cu (4 at 2.79 and 2 at 2.80 Å) [MnSe₄ tetrahedron]", "W": "4 Se at 2.40 Å and 6 Cu at 2.80 Å [WSe₄ tetrahedron]", "Se1": "1 W at 2.40 Å and 3 Cu (2 at 2.41 and 1 at 2.42 Å)", "Se2": "3 Cu (2 at 2.41 and 1 at 2.43 Å) and 1 Mn at 2.42 Å"}, "shortest_distances_of_other_pairs_Å": {"Cu–Cu": 3.94}, "lowest_mixture_of_other_formulas": [{"formula": "Cu2WSe4", "space_group": "I-42m", "share_of_atoms": 0.438, "formation_energy_eV_per_atom": -0.403, "structure_is_from": "the Materials Project"}, {"formula": "Cu3Se2", "space_group": "P-42_1m", "share_of_atoms": 0.391, "formation_energy_eV_per_atom": -0.191, "structure_is_from": "the Materials Project"}, {"formula": "CuMn2Se4", "space_group": "Fd-3m", "share_of_atoms": 0.109, "formation_energy_eV_per_atom": -0.651, "structure_is_by_analogy": true}, {"formula": "MnSe", "space_group": "F-43m", "share_of_atoms": 0.062, "formation_energy_eV_per_atom": -0.94, "structure_is_from": "the Materials Project"}], "energy_above_that_mixture_meV_per_atom": 10}, "notes_on_the_results": {"notes": ["Through its 4 Se, Cu1 shares edges with 2 W, and corners with 8 Cu (Cu–Se–Cu 110°). Through its 4 Se, Cu2 shares edges with 2 Mn, and corners with 8 Cu (Cu–Se–Cu 109°). Through its 4 Se, Cu3 shares edges with 1 Mn and 1 W, and corners with 8 Cu (Cu–Se–Cu 109 to 110°). Through its 4 Se, Mn shares edges with 6 Cu. Through its 4 Se, W shares edges with 6 Cu.", "The formation energy is relative to fcc Cu, antiferromagnetic δ-Mn (lower in r²SCAN than its usual form), bcc W and trigonal Se.", "The MnSe in the mixture lies 40 meV per atom below its usual form, which is in space group Fm-3m (COD 1541251).", "The Mn ions lie on a symmetry axis and, by a rough count from the net moment, may have their d level partly filled. Uniform strains that split it led to no clearly lower state, but no run started from a Jahn–Teller distortion that alternates from ion to ion. So r²SCAN could have missed a gap that needs such a distortion, or an order of the orbitals or charges."]}, "run_times": {"relaxation_and_ground_state": ["The learned potential PET-OMat, first guess at the structure, which DFT may not use (16 atoms): 9 s on 4 vCPUs (Intel Xeon).", "r²SCAN single point, 5 runs (16 atoms, spin-polarised): from 23 s (24 k-points) to 55 s (128 k-points, light settings) on 4 vCPUs, summing to 3.2 min.", "r²SCAN single point, 10 runs (spin-polarised): from 25 s (16 atoms, 175 k-points, light settings) to 5.7 min (64 atoms, 144 k-points) on 16 vCPUs (AMD EPYC), summing to 14 min.", "r²SCAN relaxation, 5 runs (spin-polarised): from 41 s (16 atoms, 175 k-points, 5 steps) to 3.6 min (64 atoms, 32 k-points, 4 steps) on 16 vCPUs (AMD EPYC), summing to 8.1 min.", "r²SCAN single point with band energies, 3 runs (16 atoms, 576 k-points, spin-polarised): from 54 s (bands at 9 k-points) to 80 s (bands at 88 k-points) on 16 vCPUs (AMD EPYC), summing to 3.2 min.", "r²SCAN single point with density of states (16 atoms, 54 k-points, 432-point k-mesh for the density of states, spin-polarised): 24 s on 16 vCPUs (AMD EPYC).", "r²SCAN+SOC single point with density of states (16 atoms, 54 k-points, 432-point k-mesh for the density of states): 79 s on 16 vCPUs (AMD EPYC).", "Together these used 7.4 vCPU-hours."]}}